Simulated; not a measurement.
{"formula": "Rb2MnU2S6", "space_group": "C2/m", "property": "band gap", "method": {"name": "HSE06, without phonons or spin–orbit coupling", "program": "dft", "known_error": "We have no test on such magnets, and in our tests on four magnetic dioxides of actinides HSE06 missed the measured gap by 0.3 eV on average."}, "notes": ["The least direct gap is taken within one spin.", "HSE06's band edges were sought on its k-mesh, at points where the ground state's bands lie at or near their edges, and where its own levels pointed to a narrower gap. So a place that symmetry doesn't fix is usually taken from those bands, and is only rough.", "HSE06 can hold up moments and open a false gap in a compound that is really a metal, as many with one d electron or a mixed valence are.", "HSE06 with spin–orbit coupling isn't set up here for magnets.", "Spin–orbit coupling, which is left out, splits a partly filled f shell, and may change this gap markedly.", "Coordinates of k are in the reciprocal axes of the conventional cell.", "The remaining notes are on the crystal's structure and ground state.", "A partly filled 5f shell has several states in r²SCAN, and a calculation can end in one that is up to 0.1 eV per atom above the lowest, with another gap and another ranking of the magnetic orders.", "The ground state's moments on uranium are the spins alone, without the orbital moments that spin–orbit coupling brings. The real moments on uranium, and their order, may be quite different, or they may vanish.", "r²SCAN puts the filled 5f levels of uranium too high and the empty ones too low, which can close a gap, and then makes its magnetic order unreliable.", "r²SCAN+rVV10 can give a metal moments that are too large, or that the real one lacks, and can choose the wrong order."], "caution": "The crystal's structure or ground state is in some doubt; see the notes after the results.", "values": {"band_gap_eV": 2.07, "gap_type": "indirect", "valence_top_at": "Γ", "conduction_bottom_at": "near k = (0.5, 0, −0.5)", "least_direct_gap_eV": 2.11, "least_direct_gap_at": "Γ", "band_gap_with_spin_orbit_eV": null}, "structure": {"cell": {"a": 6.815, "b": 11.812, "c": 8.07, "beta": 106.09}, "sites": [["Rb", "4g", 0, 0.1638, 0], ["Mn", "2c", 0, 0, 0.5], ["U", "4h", 0, 0.3343, 0.5], ["S", "4i", 0.2635, 0, 0.3173], ["S", "8j", 0.2264, 0.1664, 0.6874]], "relaxed_in": "r²SCAN+rVV10", "starting_structure": "a calculated one from the Alexandria database"}, "ground_state": {"method": "r²SCAN+rVV10", "program": "dft", "energy_above_hull_meV_per_atom": 38, "band_gap_eV": 0.0, "band_gap_with_spin_orbit_eV": 0.0, "magnetic_order": "ferromagnetic", "kind_of_order_is_decided_in_this_method": false}, "notes_on_the_results": {"notes": ["Both edges belong to the majority spin.", "The structure was relaxed as a metal's, since r²SCAN+rVV10 leaves it no gap.", "The remaining notes are on the crystal's structure and ground state.", "The magnetic order is undecided, since the lowest states are too close to rank with confidence.", "The ground state's bands, in r²SCAN+rVV10, touch or overlap only slightly, and that functional can close a real gap."]}, "run_times": {"this_property": ["HSE06 single point with band energies, with its SCF unconverged, 2 runs (11 atoms, 48 k-points, bands at 7 k-points, spin-polarised): 74 s to 3.0 min each on 16 vCPUs (Intel Xeon).", "PBEsol+U single point, 2 runs (11 atoms, 12 k-points, spin-polarised): 20 to 94 s each on 4 vCPUs (Intel Xeon).", "PBEsol+U search for the lowest filling of the orbitals (11 atoms, 12 k-points, spin-polarised, light settings): 2.7 min on 4 vCPUs (Intel Xeon).", "HSE06 single point with band energies (11 atoms, 48 k-points, bands at 7 k-points, spin-polarised): 9.7 min on 32 vCPUs (Intel Xeon).", "Together these used 6.6 vCPU-hours."]}}